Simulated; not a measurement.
{"formula": "La3LuCu2O8", "space_group": "P4mm", "property": "Bader charges", "method": {"name": "r²SCAN+U (U = 3 eV on Cu), with Bader's analysis of the density", "program": "our DFT code", "known_error": "In our tests on over 100 crystals, our DFT code's and VASP's mean charges of an element differed by 0.01 e in the median, and by about 0.3 e at most, in perchlorates, where our DFT code's match a calculation with all the electrons."}, "notes": ["Sites are numbered by element in the order of the structure's list, and are given only where an element's atoms differ by 0.05 e or more.", "A Bader charge is not an oxidation state: in a salt it's usually smaller, and in an alloy it also counts how the atoms share the space.", "Our own script averages the atoms' charges, and gives any maximum of the density on a bond between two like atoms of a non-metal or metalloid to those atoms.", "The remaining notes are on the crystal's structure and ground state.", "In our tests on ten oxides and oxychlorides of divalent Cu, the gap in r²SCAN with a U missed measured ones by 0.4 eV on average, and was from 1.0 too narrow to 0.4 too wide.", "r²SCAN+U can choose the wrong magnetic order, or give one to a crystal that really has none."], "structure": {"cell": {"a": 3.946, "c": 12.315}, "sites": [["La", "1a", 0, 0, 0], ["La", "1a", 0, 0, 0.3051], ["La", "1b", 0.5, 0.5, 0.5159], ["Lu", "1b", 0.5, 0.5, 0.8068], ["Cu", "1a", 0, 0, 0.6723], ["Cu", "1b", 0.5, 0.5, 0.1521], ["O", "2c", 0.5, 0, 0.1515], ["O", "2c", 0.5, 0, 0.4098], ["O", "2c", 0.5, 0, 0.6684], ["O", "2c", 0.5, 0, 0.8938]], "relaxed_in": "r²SCAN+U (U = 3 eV on Cu)", "starting_structure": "a guess, made by putting other elements into another crystal's structure, and relaxing or resizing it with learned potentials"}, "values": {"mean_charges_e": {"La": 2.1, "Lu": 2.21, "Cu": 1.05, "O": -1.33}, "charges_of_unlike_sites_e": {"O1": -1.27, "O2": -1.35, "O3": -1.29, "O4": -1.39}, "mean_basin_volumes_Å3": {"La": 17.6, "Lu": 12.2, "Cu": 12.0, "O": 12.8}}, "ground_state": {"method": "r²SCAN+U", "program": "our DFT code", "energy_above_hull_meV_per_atom": 37, "magnetic_order": "antiferromagnetic"}, "run_times": {"this_property": ["Our DFT code, r²SCAN+U single point with Bader charges (28 atoms, 100 k-points, spin-polarised): 3.2 min on 16 vCPUs (Intel Xeon)."]}}